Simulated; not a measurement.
{"formula": "Y3TaO7", "space_group": "C222_1", "property": "point defect", "of": {"defect": "Mg on Y's site", "site": ["Y", "8c", 0.2328, 0.2675, 0.2579]}, "method": {"name": "DD-RSH-CAM supercell at one k-point, with the atoms held where r²SCAN left them after a search in PBEsol, and corrected for its size", "program": "VASP 6.6.1, with our DFT code for the band gap and the permittivities, and pydefect 0.10.1 for the correction", "known_error": "Four deep acceptors' levels were 0.4 to 1.2 eV deeper than measured."}, "notes": ["The remaining notes are on the crystal's structure and ground state.", "In a wide-gap oxide of Ti, V, Nb, Ta, Mo or W, the gap in r²SCAN is typically 0 to 15% below the measured edge of absorption, by our tests."], "caution": "Some of these results are doubtful; see the notes after them.", "structure": {"cell": {"a": 7.505, "b": 10.491, "c": 7.432}, "sites": [["Y", "4a", -0.0324, 0, 0], ["Y", "8c", 0.2328, 0.2675, 0.2579], ["Ta", "4a", 0.4982, 0, 0], ["O", "4b", 0, 0.1396, 0.25], ["O", "4b", 0, 0.433, 0.25], ["O", "4b", 0, 0.8712, 0.25], ["O", "8c", 0.1804, 0.3717, 0.5425], ["O", "8c", 0.2046, 0.3772, 0.9755]], "relaxed_in": "r²SCAN", "starting_structure": "a measured one from the Crystallography Open Database"}, "values": {"host_band_gap_eV": 6.51, "stable_charges": [3, 2, 1, -1], "transition_levels": [{"charges": "+3/+2", "above_valence_band_eV": 1.59, "below_conduction_band_eV": 4.92}, {"charges": "+2/+1", "above_valence_band_eV": 1.93, "below_conduction_band_eV": 4.58}, {"charges": "+1/-1", "above_valence_band_eV": 1.97, "below_conduction_band_eV": 4.53}]}, "ground_state": {"method": "r²SCAN", "program": "our DFT code", "energy_above_hull_meV_per_atom": 0, "magnetic_order": "none"}, "notes_on_the_results": {"notes": ["Charges from +3 to −1 were calculated, in a supercell of 66 atoms whose images lie 9.8 Å apart. There, at one mean-value k-point, away from Γ, VASP relaxed 15 defect structures with PBEsol, and then, with r²SCAN, the best at each charge that the defect held. A relaxation stops, often at its first step in the second functional, once it is predicted to gain under 4 meV more in the first or 8 meV in the second, and that gain is counted. One that runs out of steps may have up to 50 meV left. The size correction (after Kumagai and Oba) uses a static permittivity of 22 to 24 by axis. Of two sites it is on the one that is lowest at a charge of −1, by 0.48 eV in PBEsol. Its other charges were started only there, and on another site its levels may differ.", "VASP then ran DD-RSH-CAM on six of the defect's structures and on the perfect cell, with the atoms held. Those are the states that were stable in r²SCAN or might become so, and the hybrid hasn't tested any other charge. The valence-band top is the perfect cell's highest level, moved by r²SCAN's step from its k-point to the true top, and the gap of 6.5 eV is DD-RSH-CAM's by our DFT code. These values leave out spin–orbit coupling, which narrows the ground state's gap by 0.07 eV. DD-RSH-CAM's share of exact exchange falls from 100% at short range to 24% at long range, which is the inverse of the crystal's electronic permittivity, and is half way between at 0.3 Å. Where a band edge is made of d levels whose shell isn't full, DD-RSH-CAM's gap can be far too wide: by 1 to 3 eV in the monoxides from MnO to NiO (Liu et al., 2020, J. Phys.: Condens. Matter 32, 015502). In our tests it is 0.7 eV too wide in TiO₂, whose shell is empty, and in LiCoO₂, whose cobalt has no moment, it is 6.5 eV where HSE06 gives 4.2.", "As the Fermi level rises through the gap, the defect's charge goes from +3 to +2, then +1, then −1. (+3/+2) lies 1.59 eV above the valence-band top and 4.92 eV below the conduction-band bottom. (+2/+1) lies 1.93 eV above the valence-band top and 4.58 eV below the conduction-band bottom. (+1/−1) lies 1.97 eV above the valence-band top and 4.53 eV below the conduction-band bottom. It takes more than one electron at once (negative U), and there the charge 0 lies 0.31 eV higher.", "Counting from the valence-band top, the study from r²SCAN's energies, in HSE06's gap of 5.1 eV, has (+3/+2) at 0.55 eV; (+2/+1) at 0.99 eV; (+1/−1) at 1.06 eV. That puts (+3/+2) 4.59 eV, (+2/+1) 4.15 eV and (+1/−1) 4.09 eV below HSE06's conduction-band bottom.", "At a charge of −1, it has 4 O at 2.01 to 2.14 Å, where Y had 7 O at 2.20 to 2.46 Å (of which 3 O are now 2.62 to 2.92 Å away), and lies 0.3 Å off the site. At a charge of +1, it has 5 O at 1.99 to 2.15 Å, where Y had 7 O at 2.20 to 2.46 Å (of which 2 O are now 2.79 Å away), and lies 0.4 Å off the site, and one O atom has moved 0.8 Å off its site. At a charge of +2, with one unpaired electron and 90% of the atoms' spin on two O, it has 6 O at 1.96 to 2.48 Å, where Y had 7 O at 2.20 to 2.46 Å (of which 1 O is now 2.95 Å away), and lies 0.6 Å off the site, and 2 O atoms have moved 0.8 to 0.9 Å off their sites. At a charge of +3, it has 6 O at 1.95 to 2.58 Å, where Y had 7 O at 2.20 to 2.46 Å (of which 1 O is now 2.97 Å away), and lies 0.6 Å off the site, and one O atom has moved 1.4 Å off its site.", "At a charge of +2, DD-RSH-CAM leaves a force of 3.2 eV/Å, net of any in the perfect cell, on an atom, so that state might gain up to some tenths of an eV by relaxing.", "This Mg has no valence electron left to give once the defect's charge is −1, so at +1 and +3 the further holes are on the host's atoms, some of which may have formed a new bond. Only the nearest neighbours are listed, so longer bonds may be left out.", "In the study in r²SCAN, the last hole at a charge of +3 is bound hardly more deeply, if at all, than one that traps itself in the perfect crystal, which gains 0.67 eV with its self-interaction avoided. So it may belong or pass to the host, and that charge may not be stable.", "Another form of this crystal is 1 meV per atom lower, so this one may be unstable to a distortion that this supercell can't hold."]}, "run_times": {"this_property": ["Our DFT code, r²SCAN DFPT permittivity and Born charges with their ground state (22 atoms, 36 k-points, further k-points of its own for the field's response): 12 s on 16 vCPUs (AMD EPYC).", "Our DFT code, RPA@r²SCAN dielectric matrix at one q-point with its ground state (22 atoms, 2 k-points, 1,220 empty bands, 150 eV screening cutoff): 26 s on 16 vCPUs (AMD EPYC).", "Our DFT code, DD-RSH-CAM single point (22 atoms, 3×3×3 k-mesh): 50 s on 16 vCPUs (AMD EPYC).", "Our DFT code, DD-RSH-CAM's screened stand-in single point with band energies (22 atoms, 3×3×3 k-mesh, bands at 4 k-points): 1.7 min on 16 vCPUs (AMD EPYC).", "Our DFT code, r²SCAN single point (22 atoms, 36 k-points): 15 s on 4 vCPUs (AMD EPYC).", "Our DFT code, HSE06 single point with band energies (22 atoms, 3×3×3 k-mesh, bands at 4 k-points): 82 s on 16 vCPUs (AMD EPYC).", "Our DFT code, r²SCAN single point with band energies (22 atoms, 64 k-points, bands at 4 k-points): 20 s on 4 vCPUs (AMD EPYC).", "Our DFT code, r²SCAN DFPT Γ-point phonons, permittivity and Born charges with their ground state (22 atoms, 36 k-points, further k-points of its own for the field's response): 81 s on 16 vCPUs (AMD EPYC).", "pydefect, finite-size charge corrections, 30 runs: 2 to 4 s each on 4 vCPUs, summing to 86 s.", "Its runs, timed or not, include those on the perfect crystal, and the semilocal search for the defect's structures."]}}